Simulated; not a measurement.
{"formula": "Ta4AlC3", "space_group": "P6_3/mmc", "property": "Bader charges", "method": {"name": "r²SCAN, with Bader's analysis of the density", "program": "our DFT code", "known_error": "In our tests on over 100 crystals, our DFT code's and VASP's mean charges of an element differed by 0.01 e in the median, and by about 0.3 e at most, in perchlorates, where our DFT code's match a calculation with all the electrons."}, "notes": ["Sites are numbered by element in the order of the structure's list, and are given only where an element's atoms differ by 0.05 e or more.", "A Bader charge is not an oxidation state: in a salt it's usually smaller, and in an alloy it also counts how the atoms share the space.", "Our own script averages the atoms' charges, and gives any maximum of the density on a bond between two like atoms of a non-metal or metalloid to those atoms.", "Electrons between the atoms, as in an electride, count as an atom's unless the density has a maximum there.", "The values leave out spin–orbit coupling.", "The remaining notes are on the crystal's structure and ground state.", "A crystal with this formula and space group has been made, but this one began from another, predicted structure, and needn't have the same arrangement of atoms."], "structure": {"cell": {"a": 3.089, "c": 24.616}, "sites": [["Ta", "4f", "1/3", "2/3", 0.0547], ["Ta", "4f", "1/3", "2/3", 0.6593], ["Al", "2c", "1/3", "2/3", 0.25], ["C", "2a", 0, 0, 0], ["C", "4e", 0, 0, 0.1104]], "relaxed_in": "r²SCAN", "starting_structure": "a calculated one from the Open Quantum Materials Database"}, "values": {"mean_charges_e": {"Ta": 1.47, "Al": -0.09, "C": -1.93}, "charges_of_unlike_sites_e": {"Ta1": 1.85, "Ta2": 1.09}, "mean_basin_volumes_Å3": {"Ta": 13.1, "Al": 16.4, "C": 11.0}}, "ground_state": {"method": "r²SCAN", "program": "our DFT code", "energy_above_hull_meV_per_atom": 76, "magnetic_order": "none"}, "notes_on_the_results": {"notes": ["The remaining notes are on the crystal's structure and ground state.", "Another structure of this formula, a measured one (COD 4307746) in space group P6_3/mmc too but with its atoms arranged differently, lies 73 meV per atom below the crystal."]}, "run_times": {"this_property": ["Our DFT code, r²SCAN single point with Bader charges (16 atoms, 512 k-points): 46 s on 4 vCPUs (AMD EPYC)."]}}